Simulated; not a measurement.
{"formula": "Y2IrAl", "space_group": "P2_1/m", "property": "Mössbauer parameters", "of": {"nucleus": "193Ir"}, "method": {"name": "r²SCAN", "program": "dft", "known_error": "These runs use's own PAW data, which differ from the ground state's."}, "notes": ["Spin–orbit coupling is left out, which can move the gradients at and beside Ir. In our tests it moved some heavy elements' by next to nothing, and Bi's in Bi₂Se₃ by over half."], "values": {"sites": {"Ir": {"isomer_shift_mm_per_s": 2.16, "quadrupole_splitting_mm_per_s": -5.38, "Vzz_1e21_V_per_m2": -34.0, "asymmetry": 0.4, "Vzz_axis": "at 49° to its shortest bond (to Al)"}}}, "structure": {"cell": {"a": 6.08, "b": 3.834, "c": 8.545, "beta": 109.44}, "sites": [["Y", "2e", 0.1932, 0.25, 0.4046], ["Y", "2e", 0.7382, 0.25, 0.9472], ["Ir", "2e", 0.1248, 0.25, 0.7884], ["Al", "2e", 0.6482, 0.25, 0.284]], "relaxed_in": "r²SCAN", "starting_structure": "a calculated one from the Alexandria database"}, "ground_state": {"method": "r²SCAN", "program": "dft", "energy_above_hull_meV_per_atom": 85, "magnetic_order": "none"}, "notes_on_the_results": {"notes": ["The parameters are for atoms at rest. Velocities are for the γ ray of 73 keV. The splitting has the sign of eQVzz, for the ground level's tabulated quadrupole moment Q of +751 mb (Stone, IAEA, INDC(NDS)-0833, 2021).", "By Löwdin's projections in the DFT code, Ir's d orbitals hold 8.17 electrons, and dxy + dx²−y² − (dxz + dyz)/2 − dz² is +0.02, with z along the axis of Vzz. These counts move charge from anions to cations, so they compare only between sites with like neighbours, and to about 0.03 electron. A positive imbalance makes Vzz more positive, but uneven p orbitals, which aren't counted, often outweigh it.", "The isomer shift is against Ir metal, from the density at the nucleus by a straight line that is fitted to the measured shifts of 7 sites. So few sites make the known error itself unsure, and five of them are complex ions, which we calculated in salts of our own choice."]}, "run_times": {"this_property": ["r²SCAN single point with electric field gradients (8 atoms, 2,100 k-points): 4.6 min on 4 vCPUs (Intel Xeon).", "r²SCAN single point with electric field gradients on a coarser k-mesh as a check (8 atoms, 1,056 k-points): 2.4 min on 4 vCPUs (Intel Xeon).", "r²SCAN single point (8 atoms, 486 k-points): 9 s on 16 vCPUs (AMD EPYC).", "Together these used 30 vCPU-minutes."]}}